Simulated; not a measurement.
{"formula": "ScPt7P2", "space_group": "I4/mmm", "property": "plasma frequency and Fermi velocity", "method": {"name": "r²SCAN", "program": "The DFT code and BoltzTraP2 26.3.1", "known_error": "In our tests on 28 metals, its plasma frequencies missed the measured ones by 13% in the median and were mostly too high, most of all in the magnets Fe and FeSn, at 1.7 and 2.6 times the measured."}, "notes": ["BoltzTraP2 interpolated the bands from 335 irreducible k-points. The sums over the Fermi surface are at 300 K, without spin–orbit coupling. The plasma frequency is Drude's, unscreened. All electrons are taken to have one mean free path λ, which isn't calculated. Correlations that make electrons heavier are left out."], "structure": {"cell": {"a": 3.941, "c": 20.025}, "sites": [["Sc", "2a", 0, 0, 0], ["Pt", "2b", 0, 0, 0.5], ["Pt", "4d", 0, 0.5, 0.25], ["Pt", "8g", 0, 0.5, 0.1029], ["P", "4e", 0, 0, 0.3274]], "relaxed_in": "r²SCAN", "starting_structure": "a calculated one from the Alexandria database"}, "values": {"plasma_frequency_eV": 4.41, "rms_fermi_velocity_1e5_m_per_s": 6.95, "resistivity_times_mean_free_path_1e-16_ohm_m2": 19.0, "lowest_plasma_frequency_eV": 4.27, "highest_plasma_frequency_eV": 4.67, "resistivity_times_mean_free_path_along_best_axis_1e-16_ohm_m2": 17.2, "resistivity_times_mean_free_path_along_worst_axis_1e-16_ohm_m2": 20.0}, "ground_state": {"method": "r²SCAN", "program": "dft", "energy_above_hull_meV_per_atom": 61, "magnetic_order": "none"}, "notes_on_the_results": {"notes": ["The plasma frequency is 4.27 eV in the ab plane and 4.67 along c, with a root mean square of 4.41. On their own k-mesh, these sums have 0.24 states per eV and atom at the Fermi level.", "The resistivity times λ is 20.0 × 10⁻¹⁶ Ω m² in the ab plane and 17.2 along c, with a harmonic mean of 19.0."]}, "run_times": {"this_property": ["r²SCAN single point with band energies (10 atoms, 288 k-points, bands at 65 k-points): 25 s on 4 vCPUs (Intel Xeon).", "r²SCAN single point with band energies, 4 runs (10 atoms, 288 k-points): from 8 s to 24 s (both of those: bands at 320 k-points) on 16 vCPUs, summing to 58 s.", "BoltzTraP2, band interpolation and Boltzmann transport, 3 runs (10 atoms, 8 bands): from 6 s (65 irreducible k-points) to 12 s (335 irreducible k-points) on 4 vCPUs (AMD EPYC), summing to 25 s.", "Together these used 19 vCPU-minutes."]}}